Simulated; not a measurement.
{"formula": "RbNpO4", "space_group": "P2_1/c", "property": "relaxed structure and formation energy", "method": {"name": "r²SCAN", "program": "dft", "known_error": "On compounds of Pa to Cm in our tests, with or without rVV10, it missed over 50 measured formation enthalpies by 0.07 to 0.08 eV per atom and 147 volumes by 2.2% on average."}, "notes": ["A learned potential took the relaxation's first steps, and DFT finished it. No distortion of lower symmetry was looked for, except any that an order of spins or orbitals brings, so the crystal may be unstable against one.", "The values with spin–orbit coupling rest on a further run, with no atom moved. All the others leave it out. With Pa to Cm we haven't tested the coupling's effect on the formation energy against measurement, and it can differ much between functionals and between programs.", "The hull is built from a list of measured and predicted phases of these elements, in the same method. Most of those were relaxed by a learned potential and then loosely by DFT, which in a few left the potential's cell as it was.", "In our tests the cohesive energies of Th to Cm missed by up to 1 eV per atom.", "A label such as O1 counts that element's sites, in the structure's order.", "The formation energy is relative to bcc Rb, α-Np and O₂ molecules.", "Neptunium has no stable isotope, so this crystal is radioactive.", "Where empty 5f levels set the gap, that in r²SCAN can be far narrower than a hybrid functional's, and we haven't tested it against measurement.", "With spin–orbit coupling a gap in r²SCAN is usually too narrow, so it needn't be nearer the real one than the gap without."], "values": {"formation_energy_eV_per_atom": -2.616, "energy_above_hull_meV_per_atom": 26, "cohesive_energy_eV_per_atom": 5.36, "band_gap_eV": 1.47, "gap_is_direct": false, "least_direct_gap_eV": 1.49, "density_g_per_cm3": 6.14, "volume_Å3_per_atom": 17.42, "magnetic_order": "none", "formation_energy_with_spin_orbit_eV_per_atom": -2.662, "band_gap_with_spin_orbit_eV": 1.02, "least_direct_gap_with_spin_orbit_eV": 1.04, "dimensions_of_bonding": 3, "is_polar": false, "nearest_neighbours_Å": {"Np–O": 1.83, "Rb–O": 2.81}, "neighbours": {"Rb": "8 O at 2.81 to 3.26 Å [2 more O at 3.63 Å]", "Np": "6 O (2 at 1.83, 2 at 1.95 and 2 at 2.34 Å) [NpO₆ octahedron, uneven bonds, angles 86 to 94°]", "O1": "1 Np at 1.83 Å and 3 Rb (1 at 2.81, 1 at 3.10 and 1 at 3.26 Å)", "O2": "2 Np at 1.95 and 2.34 Å (144° apart) and 1 Rb at 3.05 Å"}, "lowest_mixture_of_other_formulas": [{"formula": "Rb2Np2O7", "space_group": "Imma", "share_of_atoms": 0.917, "formation_energy_eV_per_atom": -2.879, "structure_is_by_analogy": true}, {"formula": "O2", "space_group": "C2/m", "share_of_atoms": 0.083, "formation_energy_eV_per_atom": -0.028, "structure_is_from": "the Materials Project"}], "energy_above_that_mixture_meV_per_atom": 26}, "structure": {"cell": {"a": 6.273, "b": 5.939, "c": 5.615, "beta": 91.84}, "sites": [["Rb", "2a", 0, 0, 0], ["Np", "2d", 0.5, 0, 0.5], ["O", "4e", 0.2228, 0.0892, 0.5247], ["O", "4e", 0.4172, 0.6796, 0.7207]], "relaxed_in": "r²SCAN", "before_relaxation": {"source": "a calculated one from the Alexandria database", "space_group": "P2_1/c", "cell": {"a": 6.407, "b": 5.967, "c": 5.757, "beta": 92.8}, "sites": [["Rb", "2a", 0, 0, 0], ["Np", "2d", 0.5, 0, 0.5], ["O", "4e", 0.2222, 0.0871, 0.5086], ["O", "4e", 0.4247, 0.6966, 0.7299]]}}, "notes_on_the_results": {"notes": ["Through its 6 O, Np shares corners with 4 Np (Np–O–Np 144°). That count leaves out Rb.", "Another structure of this formula, one built by analogy with a form of BaNpO₄, in space group P2_1/c too but with its atoms arranged differently, lies 16 meV per atom below the crystal. That structure has a formation energy of −2.631 eV per atom and 17.2 Å³ per atom, and is listed with 24 atoms in its primitive cell. On its own mesh of k-points, that structure's gap is 1.6 eV in r²SCAN.", "The relaxed crystal is itself among the listed phases, one from Alexandria.", "No moments survive from a start with parallel spins.", "The band gap is indirect, from Γ to the zone-boundary point k = (0.5, 0, 0). The least direct gap lies at Γ. Here k is in the reciprocal axes of the conventional cell."]}, "run_times": {"relaxation_and_ground_state": ["The learned potential PET-OMat, first guess at the structure, which DFT may not use (12 atoms): 9 s on 4 vCPUs (Intel Xeon).", "r²SCAN single point, 3 runs (12 atoms): from 10 s (36 k-points) to 39 s (48 k-points, spin-polarised) on 4 vCPUs (AMD EPYC), summing to 80 s.", "r²SCAN single point (12 atoms, 48 k-points, spin-polarised): 36 s on 16 vCPUs (Intel Xeon).", "r²SCAN relaxation (12 atoms, 48 k-points, 10 steps): 62 s on 4 vCPUs (AMD EPYC).", "r²SCAN single point with band energies (12 atoms, 48 k-points, bands at 114 k-points): 10 s on 16 vCPUs (AMD EPYC).", "r²SCAN single point with band energies (12 atoms, 48 k-points, bands at 20 k-points): 14 s on 4 vCPUs (AMD EPYC).", "r²SCAN+SOC single point with band energies, 2 runs (12 atoms, 36 k-points): 29 s (bands at 14 k-points) and 88 s (with a search for the band edges over many further k-points) on 16 vCPUs (AMD EPYC).", "Together these used 54 vCPU-minutes."]}}